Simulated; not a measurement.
{"formula": "MgWO4", "space_group": "P2/c", "property": "the optical frequencies, with the atoms that move in each", "method": {"name": "lattice dynamics at Γ, starting from the crystal as relaxed in r²SCAN+D3", "program": "our DFT code", "run_in": "r²SCAN+D3", "as_run": ["Our DFT code calculated the vibrations at Γ by perturbation theory in r²SCAN+D3, for the relaxed crystal."], "in_general": "The harmonic frequencies at the zone centre of the primitive cell are calculated in the ground state's own method and magnetic order, for a metal or an insulator. They leave out the longitudinal shift, anharmonicity and the rest of the zone, so they can't show that a crystal is stable. Against 15 or more crystals' measurements, r²SCAN's and HSE06's highest frequency was typically 2 or 3% off, more if soft. Our DFT code gives the force constants, or VASP the forces on displaced atoms, from which our own scripts take them. The scripts impose the crystal's symmetry and the acoustic sum rule, and find the modes."}, "notes": ["Our DFT code calculated the vibrations at Γ by perturbation theory in r²SCAN+D3, for the relaxed crystal."], "values": {"lowest_optical_vibration_at_Γ_in_cm⁻¹": 100, "highest_vibration_at_Γ_without_the_longitudinal_shift_in_cm⁻¹": 927}, "structure": {"cell": {"a": 4.668, "b": 5.666, "c": 4.91, "beta": 90.45}, "sites": [["Mg", "2e", 0, 0.1708, 0.25], ["W", "2f", 0.5, 0.683, 0.25], ["O", "4g", 0.2427, 0.1218, 0.5989], ["O", "4g", 0.283, 0.3928, 0.0637]], "relaxed_in": "r²SCAN+D3", "starting_structure": "a measured one from the Crystallography Open Database"}, "notes_on_the_results": {"notes": ["Optical vibrations at Γ in cm⁻¹, each with the element that has the largest share of its kinetic energy: 100 (90% W), 154 (80% W), 187 (52% W), 199 (72% O), 221 (57% O), 245 (75% O), 272 (80% Mg), 274 (81% Mg), 276 (88% O), 290 (46% O), 303 (61% O), 309 (75% Mg), 320 (95% O), 339 (92% O), 350 (90% O), 364 (68% Mg), 366 (94% O), 372 (64% Mg), 405 (69% O), 428 (96% O), 451 (97% O), 476 (93% O), 514 (96% O), 519 (97% O), 557 (98% O), 574 (89% O), 685 (97% O), 689 (96% O), 723 (97% O), 790 (89% O), 820 (92% O), 880 (99% O), 927 (96% O). In a polar crystal these are the transverse frequencies.", "Each element's frequency in cm⁻¹, if one of its atoms moved in every primitive cell, all in step, with the other atoms held, as a root mean square over sites and directions: Mg 312, W 259 and O 533. The root mean square of all the frequencies at Γ, with the three acoustic ones as zero, is 466 cm⁻¹."]}, "run_times": {"this_calculation": ["Our DFT code, r²SCAN+D3 DFPT Γ-point phonons with their ground state (12 atoms, 72 k-points): 92 s on 16 vCPUs (Intel Xeon)."]}}